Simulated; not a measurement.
{"formula": "WPt", "space_group": "Amm2", "property": "Bader charges", "method": {"name": "r²SCAN, with Bader's analysis of the density", "program": "our DFT code", "known_error": "In our tests on over 100 crystals, our DFT code's and VASP's mean charges of an element differed by 0.01 e in the median, and by about 0.3 e at most, in perchlorates, where our DFT code's match a calculation with all the electrons."}, "notes": ["A Bader charge is not an oxidation state: in a salt it's usually smaller, and in an alloy it also counts how the atoms share the space.", "Our own script averages the atoms' charges, and gives any maximum of the density on a bond between two like atoms of a non-metal or metalloid to those atoms.", "Electrons between the atoms, as in an electride, count as an atom's unless the density has a maximum there.", "The values leave out spin–orbit coupling."], "values": {"mean_charges_e": {"W": 0.79, "Pt": -0.79}, "mean_basin_volumes_Å3": {"W": 13.8, "Pt": 16.9}}, "structure": {"cell": {"a": 4.49, "b": 8.467, "c": 4.845}, "sites": [["W", "2a", 0, 0, 0], ["W", "4e", 0.5, 0.168, 0.1487], ["Pt", "2b", 0.5, 0, 0.6422], ["Pt", "4d", 0, 0.1686, 0.486]], "relaxed_in": "r²SCAN", "starting_structure": "a calculated one from the Alexandria database"}, "ground_state": {"method": "r²SCAN", "program": "our DFT code", "energy_above_hull_meV_per_atom": 79, "magnetic_order": "none"}, "notes_on_the_results": {"notes": ["The remaining notes are on the crystal's structure and ground state.", "Another structure of this formula, one built by analogy with a form of MoPt, in space group Pmma, lies 60 meV per atom below the crystal."]}, "run_times": {"this_property": ["Our DFT code, r²SCAN single point with Bader charges (6 atoms, 1,000 k-points): 46 s on 4 vCPUs (Intel Xeon)."]}}